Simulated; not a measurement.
{"formula": "Ta5Si3", "space_group": "I4/mcm", "property": "dilute substitutional solute", "of": {"solute": "Mo"}, "method": {"name": "r²SCAN supercell, relaxed in a fixed cell and corrected for its strain", "program": "dft", "known_error": "In pure non-magnetic metals, plain r²SCAN missed 22 measured heats of solution by 0.13 eV on average and up to 0.5, 32 changes of volume by 0.6 Å³ and up to 3.8, with transition metals' the worst, and 18 bindings with a vacancy by 0.07 eV and up to 0.2, and all three heats at saturation were 0.3 to 0.7 eV too high; no compound was checked."}, "notes": ["One atom of Mo took the place of one of Ta or Si in a supercell of 80 atoms that repeats every 11.9 Å, and the atoms were relaxed in the fixed cell. Each of four unlike sites was calculated.", "No site between the atoms was calculated. Each relaxation kept its starting symmetry, so a lower form with less would have been missed. Zero-point motion and the entropy of vibrations are left out.", "An element's sites are numbered in the order in which the structure lists them.", "The values leave out spin–orbit coupling."], "caution": "The crystal's structure or ground state is in some doubt; see the notes after the results.", "structure": {"cell": {"a": 6.528, "c": 11.855}, "sites": [["Ta", "4c", 0, 0, 0], ["Ta", "16l", 0.1651, 0.6651, 0.1499], ["Si", "4a", 0, 0, 0.25], ["Si", "8h", 0.3704, 0.8704, 0]], "relaxed_in": "r²SCAN", "starting_structure": "a measured one from the Crystallography Open Database"}, "values": {"replaces": "Ta", "site": ["Ta", "4c", 0, 0, 0], "heat_of_solution_from_its_element_eV": -0.46, "chemical_potential_of_the_replaced_atom_for_that_heat_from_its_element_eV": -0.94, "heat_of_solution_at_saturation_eV": 0.14, "change_of_volume_Å3_per_solute_atom": -2.5}, "ground_state": {"method": "r²SCAN", "program": "dft", "energy_above_hull_meV_per_atom": 0, "magnetic_order": "none"}, "notes_on_the_results": {"notes": ["Its heat of solution on Ta1 is −0.46 eV, counted from bcc Mo (space group Im-3m), so dissolving it gives off heat. That is for the growth of the host that favours the solute most, with a chemical potential, counted from the element at 0 K, of −0.94 eV for Ta, in equilibrium with solid TaSi₂ from the Materials Project. It would be −0.18 eV on Ta2, 1.59 eV on Si1 and 2.63 eV on Si2, in the growth that favours each. So those differences aren't site preferences. In a growth in which the host is poorest in Ta, the Mo prefers the site of Ta1 to that of Si1 by 3.37 eV. In a growth in which the host is poorest in Si, the Mo prefers the site of Ta1 to that of Si1 by 1.27 eV. At saturation the heat on Ta1 is 0.14 eV, with chemical potentials, counted from the elements at 0 K, of −0.44 eV for Mo and −0.78 eV for Ta, in equilibrium with solid MoSi₂ from the Materials Project and solid TaMoSi from OQMD. That heat depends on how stable solid TaMoSi really is, for which only a predicted structure was used. The higher that is, the less dissolves.", "Relaxing moves the nearest atoms: 6 Si by 0.03 Å inwards on average; 8 Ta by 0.01 Å outwards on average. By the cell's stress and the host's bulk modulus, each atom of Mo would shrink the crystal by 2.5 Å³, or 16% of a mean atom's volume. The Mo has next to no moment.", "The remaining notes are on the crystal's structure and ground state.", "Learned potentials relaxed some other structures of this formula and put them higher, and DFT didn't calculate them, so one may still be lower."]}, "run_times": {"this_property": ["Choice of a supercell: 4 s on 16 vCPUs (AMD EPYC).", "r²SCAN single point, 11 runs: from 13 s (16 atoms, 540 k-points) to 5.6 min (80 atoms, 108 k-points) on 16 vCPUs (AMD EPYC), summing to 24 min.", "r²SCAN relaxation in a fixed cell, 8 runs (80 atoms, 3×3×3 k-mesh): from 39 s to 2.7 min (both of those: 4 steps) on 16 vCPUs (AMD EPYC), summing to 13 min.", "Together these used 9.9 vCPU-hours.", "Its runs, timed or not, include those on the perfect crystal, but not any shared ones behind its elements' energies and its competing phases."]}}